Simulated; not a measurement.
{"formula": "Ni4RhZn5", "space_group": "P4/mmm", "property": "electric field gradients and quadrupole couplings", "method": {"name": "r²SCAN", "program": "our DFT code", "known_error": "In our tests on 74 crystals, 83 quadrupole couplings of various elements lay typically 10% from the measured ones, and within 25% four times in five, though small ones can be far off."}, "notes": ["The gradients are for atoms at rest. Vzz is the tensor's principal value of largest size. A coupling is the size of eQVzz/h, for the isotope's tabulated quadrupole moment Q (Stone, IAEA, INDC(NDS)-0833, 2021). A site's number counts its element's sites in the structure's order."], "caution": "Some of these results are doubtful; see the notes after them.", "structure": {"cell": {"a": 2.917, "c": 14.007}, "sites": [["Ni", "2g", 0, 0, 0.2081], ["Ni", "2g", 0, 0, 0.4026], ["Rh", "1a", 0, 0, 0], ["Zn", "1d", 0.5, 0.5, 0.5], ["Zn", "2h", 0.5, 0.5, 0.1083], ["Zn", "2h", 0.5, 0.5, 0.3047]], "relaxed_in": "r²SCAN", "starting_structure": "a calculated one from the Alexandria database"}, "values": {"sites": {"Ni1": {"Vzz_1e21_V_per_m2": -1.07, "asymmetry": 0.0, "isotope": "61Ni", "quadrupole_coupling_size_MHz": 4.19, "highest_NQR_line_MHz": 2.09}, "Ni2": {"Vzz_1e21_V_per_m2": -0.77, "asymmetry": 0.0, "isotope": "61Ni", "quadrupole_coupling_size_MHz": 3.02, "highest_NQR_line_MHz": 1.51}, "Rh": {"Vzz_1e21_V_per_m2": 2.06, "asymmetry": 0.0}, "Zn1": {"Vzz_1e21_V_per_m2": 0.35, "asymmetry": 0.0, "Vzz_axis": "along c (towards a neighbouring Zn)", "isotope": "67Zn", "quadrupole_coupling_size_MHz": 1.05, "highest_NQR_line_MHz": 0.314}, "Zn2": {"Vzz_1e21_V_per_m2": 0.23, "asymmetry": 0.0, "Vzz_axis": "along c (towards a neighbouring Zn)", "isotope": "67Zn", "quadrupole_coupling_size_MHz": 0.665, "highest_NQR_line_MHz": 0.2}, "Zn3": {"Vzz_1e21_V_per_m2": 0.3, "asymmetry": 0.0, "Vzz_axis": "along c (towards a neighbouring Zn)", "isotope": "67Zn", "quadrupole_coupling_size_MHz": 0.884, "highest_NQR_line_MHz": 0.265}}}, "ground_state": {"method": "r²SCAN", "program": "our DFT code", "energy_above_hull_meV_per_atom": 9, "magnetic_order": "none"}, "notes_on_the_results": {"notes": ["The gradient at Ni1 and Ni2 is less sure than the known error says. In our repeats of gradients over 0.3 × 10²¹ V/m² that passed our other checks, our DFT code's and VASP's sizes differed by over a quarter at 17 of 48 sites of Ni and 12 of 44 of Ir, against 4% of all others.", "At Ni1, Ni2 and Rh, a coarser mesh of k-points may change the gradient by up to a quarter, or by 0.04 × 10²¹ V/m² where it is small."]}, "run_times": {"this_property": ["Our DFT code, r²SCAN single point with electric field gradients (10 atoms, 3,136 k-points): 23 s on 16 vCPUs (AMD EPYC).", "Our DFT code, r²SCAN single point with electric field gradients (10 atoms, 1,536 k-points): 44 s on 4 vCPUs (AMD EPYC).", "Together these used 9.1 vCPU-minutes."]}}